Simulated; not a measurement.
{"formula": "Ca3Ag2Ge4", "space_group": "C2/m", "property": "electric field gradients and quadrupole couplings", "method": {"name": "r²SCAN", "program": "dft", "known_error": "In our tests on 74 crystals, 83 quadrupole couplings of various elements lay typically 10% from the measured ones, and within 25% four times in five, though small ones can be far off."}, "notes": ["The gradients are for atoms at rest. Vzz is the tensor's principal value of largest size. A coupling is the size of eQVzz/h, for the isotope's tabulated quadrupole moment Q (Stone, IAEA, INDC(NDS)-0833, 2021). A site's number counts its element's sites in the structure's order."], "caution": "Some of these results are doubtful; see the notes after them.", "structure": {"cell": {"a": 11.012, "b": 4.367, "c": 8.619, "beta": 105.88}, "sites": [["Ca", "2a", 0, 0, 0], ["Ca", "4i", 0.3726, 0, 0.306], ["Ag", "4i", 0.321, 0, 0.6525], ["Ge", "4i", 0.0793, 0, 0.4194], ["Ge", "4i", 0.288, 0, 0.943]], "relaxed_in": "r²SCAN", "starting_structure": "a calculated one from the Alexandria database"}, "values": {"sites": {"Ca1": {"Vzz_1e21_V_per_m2": 1.97, "asymmetry": 0.12, "Vzz_axis": "towards a neighbouring Ge", "isotope": "43Ca", "quadrupole_coupling_size_MHz": 1.94, "highest_NQR_line_MHz": 0.415}, "Ca2": {"Vzz_1e21_V_per_m2": 1.27, "asymmetry": 0.08, "Vzz_axis": "along a (towards a neighbouring Ag)", "isotope": "43Ca", "quadrupole_coupling_size_MHz": 1.25, "highest_NQR_line_MHz": 0.267}, "Ag": {"Vzz_1e21_V_per_m2": -3.17, "asymmetry": 0.95}, "Ge1": {"Vzz_1e21_V_per_m2": -6.55, "asymmetry": 0.88, "isotope": "73Ge", "quadrupole_coupling_size_MHz": 31.1, "highest_NQR_line_MHz": 4.84}, "Ge2": {"Vzz_1e21_V_per_m2": -11.2, "asymmetry": 0.69, "isotope": "73Ge", "quadrupole_coupling_size_MHz": 52.9, "highest_NQR_line_MHz": 8.47}}}, "ground_state": {"method": "r²SCAN", "program": "dft", "energy_above_hull_meV_per_atom": 42, "magnetic_order": "none"}, "notes_on_the_results": {"notes": ["At Ag, Ge1 and Ge2, a coarser mesh of k-points may change the gradient by up to a quarter, or by 0.04 × 10²¹ V/m² where it is small.", "Where the asymmetry is near 1, Vzz's sign and axis say little."]}, "run_times": {"this_property": ["r²SCAN single point with electric field gradients, 2 runs (9 atoms): 19 s (960 k-points) and 41 s (2,304 k-points) on 16 vCPUs (AMD EPYC)."]}}